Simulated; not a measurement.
{"formula": "TiPd3Sn", "space_group": "Cmcm", "property": "band gap", "method": {"name": "HSE06, without phonons or spin–orbit coupling", "program": "dft", "known_error": "In our tests HSE06 closed several narrow gaps, of up to 0.3 eV, and an optical one of 0.75 eV. A zero can also be false where the real crystal has a lower symmetry."}, "structure": {"cell": {"a": 4.696, "b": 14.549, "c": 4.706}, "sites": [["Ti", "4c", 0, 0.1401, 0.25], ["Pd", "4c", 0, 0.5556, 0.25], ["Pd", "4c", 0, 0.7503, 0.25], ["Pd", "4c", 0, 0.9483, 0.25], ["Sn", "4c", 0, 0.3549, 0.25]], "relaxed_in": "r²SCAN", "starting_structure": "a calculated one from the Alexandria database"}, "values": {"band_gap_eV": 0.0, "band_gap_with_spin_orbit_eV": null}, "ground_state": {"method": "r²SCAN", "program": "dft", "energy_above_hull_meV_per_atom": 0, "band_gap_eV": 0.0, "band_gap_with_spin_orbit_eV": 0.0, "magnetic_order": "none"}, "notes_on_the_results": {"notes": ["HSE06 with spin–orbit coupling wasn't run, since so plain a metal would have no gap with it either."]}, "run_times": {"this_property": ["HSE06 single point with band energies (10 atoms, 100 k-points, bands at 7 k-points): 25 s on 16 vCPUs (AMD EPYC)."]}}